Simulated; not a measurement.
{"formula": "Ba2AuSi3", "space_group": "Fmmm", "property": "relaxed structure and formation energy", "method": {"name": "r²SCAN", "program": "our DFT code", "known_error": "On alloys and other crystals with few anions or none in our tests, it missed measured formation enthalpies by 0.05 eV per atom and volumes by 1.5% on average. Its competing phases and elements may have used one too. Put on one zero, their energies agreed within 0.13 meV per atom in nine of ten, but about one magnetic run in fifty ended in another state."}, "notes": ["A learned potential took the relaxation's first steps, and DFT finished it. No distortion of lower symmetry was looked for, except any that an order of spins or orbitals brings, so the crystal may be unstable against one.", "The values with spin–orbit coupling rest on a further run, with no atom moved. All the others leave it out. In our tests on six compounds, our DFT code and VASP differed by 0.01 eV per atom on average in the coupling's effect on the formation energy.", "The hull is built from a list of measured and predicted phases of these elements, in the same method. Most of those were relaxed by a learned potential and then loosely by DFT, which in a few left the potential's cell as it was.", "In our tests the cohesive energies of 22 transition metals missed by 0.4 eV per atom on average, and a compound carries its elements' errors in proportion.", "The states at the Fermi level are averaged over about 0.1 eV.", "A label such as Ba1 counts that element's sites, in the structure's order.", "The formation energy is relative to bcc Ba, fcc Au and diamond Si."], "structure": {"cell": {"a": 8.505, "b": 10.062, "c": 14.71}, "sites": [["Ba", "8f", 0.25, 0.25, 0.25], ["Ba", "8h", 0, 0.2468, 0], ["Au", "8i", 0, 0, 0.3336], ["Si", "8i", 0, 0, 0.1621], ["Si", "16n", 0.2448, 0, 0.0812]], "relaxed_in": "r²SCAN", "before_relaxation": {"source": "a calculated one from the Open Quantum Materials Database", "space_group": "Fmmm", "cell": {"a": 8.561, "b": 10.058, "c": 14.805}, "sites": [["Ba", "8f", 0.25, 0.25, 0.25], ["Ba", "8h", 0, 0.2464, 0], ["Au", "8i", 0, 0, 0.3337], ["Si", "8i", 0, 0, 0.1616], ["Si", "16n", 0.2442, 0, 0.081]]}}, "values": {"formation_energy_eV_per_atom": -0.658, "energy_above_hull_meV_per_atom": 0, "cohesive_energy_eV_per_atom": 4.24, "band_gap_eV": 0.0, "states_at_fermi_level_per_eV_per_atom": 0.16, "unenhanced_sommerfeld_coefficient_mJ_per_K2_per_mol_of_atoms": 0.37, "density_g_per_cm3": 5.87, "volume_Å3_per_atom": 26.23, "magnetic_order": "none", "formation_energy_with_spin_orbit_eV_per_atom": -0.669, "band_gap_with_spin_orbit_eV": 0.0, "states_at_fermi_level_with_spin_orbit_per_eV_per_atom": 0.17, "dimensions_of_bonding": 3, "is_polar": false, "nearest_neighbours_Å": {"Si–Si": 2.39, "Au–Si": 2.51, "Ba–Si": 3.44, "Ba–Au": 3.52}, "neighbours": {"Ba1": "4 Au at 3.52 Å, 8 Si (4 at 3.53 and 4 at 3.54 Å) and 6 Ba at 4.25 Å", "Ba2": "10 Si (2 at 3.44, 4 at 3.45 and 4 at 3.55 Å), 2 Au at 3.53 Å and 6 Ba at 4.25 Å", "Au": "3 Si (2 at 2.51 and 1 at 2.52 Å) and 6 Ba (4 at 3.52 and 2 at 3.53 Å)", "Si1": "2 Si at 2.40 Å, 1 Au at 2.52 Å and 6 Ba (2 at 3.44 and 4 at 3.54 Å)", "Si2": "2 Si at 2.39 and 2.40 Å, 1 Au at 2.51 Å and 6 Ba (2 at 3.45, 2 at 3.53 and 2 at 3.55 Å)"}, "lowest_mixture_of_other_formulas": [{"formula": "BaSi2", "space_group": "Pnma", "share_of_atoms": 0.5, "formation_energy_eV_per_atom": -0.456, "structure_is_from": "the Materials Project"}, {"formula": "BaAuSi", "space_group": "P2_13", "share_of_atoms": 0.5, "formation_energy_eV_per_atom": -0.698, "structure_is_from": "Alexandria"}], "energy_above_that_mixture_meV_per_atom": -81}, "notes_on_the_results": {"notes": ["Another structure of this formula, one built by analogy with a form of Ba₂AgSi₃, in space group Fddd, is level with the crystal, and has nearly the same volume.", "No moments survive from a start with parallel spins.", "It has no gap, as the valence and conduction bands overlap, by at least 0.48 eV.", "With spin–orbit coupling it has no gap, as the valence and conduction bands overlap by at least 0.38 eV. Without it there is none, as they overlap by at least 0.48 eV. The two overlaps come from different k-points, so a change in them needn't all be the coupling's."]}, "run_times": {"relaxation_and_ground_state": ["The learned potential PET-MAD, first guess at the structure, which DFT may not use (12 atoms): 10 s on 4 vCPUs (AMD EPYC).", "Our DFT code, r²SCAN single point, 2 runs (12 atoms): 11 s (128 k-points, light settings) and 16 s (32 k-points, spin-polarised) on 4 vCPUs (AMD EPYC).", "Our DFT code, r²SCAN single point, 2 runs (12 atoms): 7 s (128 k-points, spin-polarised, light settings) and 11 s (288 k-points) on 16 vCPUs (AMD EPYC).", "Our DFT code, r²SCAN relaxation (12 atoms, 147 k-points, 5 steps): 13 s on 16 vCPUs (AMD EPYC).", "Our DFT code, r²SCAN single point with band energies, 3 runs (12 atoms, 144 k-points): from 10 s (bands at 30 k-points) to 24 s (bands at 395 k-points) on 16 vCPUs (AMD EPYC), summing to 47 s.", "Our DFT code, r²SCAN single point with band energies (12 atoms, 144 k-points, bands at 25 k-points): 16 s on 4 vCPUs (AMD EPYC).", "Our DFT code, r²SCAN single point with density of states (12 atoms, 75 k-points, 600-point k-mesh for the density of states): 12 s on 16 vCPUs (AMD EPYC).", "Our DFT code, r²SCAN+SOC single point with density of states (12 atoms, 75 k-points, 600-point k-mesh for the density of states): 29 s on 16 vCPUs (AMD EPYC).", "Our DFT code, r²SCAN+SOC single point with band energies (12 atoms, 75 k-points, bands at 10 k-points): 12 s on 16 vCPUs (AMD EPYC).", "Together these used 38 vCPU-minutes."]}}